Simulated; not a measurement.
{"formula": "CrNi15Zn4", "space_group": "P4/mmm", "property": "relaxed structure and formation energy", "method": {"name": "r²SCAN", "program": "dft", "known_error": "On magnetic metals in our tests, it missed measured formation enthalpies by 0.08 eV per atom and volumes by 2% on average. Its competing phases and elements may have used any of our builds. Put on one zero, their energies agreed within 0.13 meV per atom in nine of ten, but about one magnetic run in fifty ended in another state."}, "notes": ["A learned potential took the relaxation's first steps, and DFT finished it. No distortion of lower symmetry was looked for, except any that an order of spins or orbitals brings, so the crystal may be unstable against one.", "The hull is built from a list of measured and predicted phases of these elements, in the same method. Most of those were relaxed by a learned potential and then loosely by DFT, which in a few left the potential's cell as it was.", "In our tests the cohesive energies of 22 transition metals missed by 0.4 eV per atom on average, and a compound carries its elements' errors in proportion.", "The states at the Fermi level are averaged over about 0.1 eV.", "A label such as Ni1 counts that element's sites, in the structure's order.", "The formation energy is relative to antiferromagnetic bcc Cr, ferromagnetic fcc Ni and hcp Zn.", "Our list of phases has no other structure of this formula, so none was compared.", "r²SCAN puts the magnetic metals Cr, Fe and Co too low in energy beside many of their compounds, so one that has been made can seem unstable, most of all where that element is among its competing phases. In our tests, the formation energies of CoSb, Co₂P, Zr₂Co, HfCo₂, FeGe, FeSi and Cr₃Si lay about 0.1 to 0.2 eV per atom above measured ones, but those of Pt's alloys with Cr or Fe (CrPt₃, FePt, FePt₃ and Fe₃Pt) lay about as far below.", "r²SCAN can give a metal moments that are too large, or that the real one lacks, and can choose the wrong order."], "structure": {"cell": {"a": 3.527, "c": 17.667}, "sites": [["Cr", "1a", 0, 0, 0], ["Ni", "1c", 0.5, 0.5, 0], ["Ni", "2e", 0, 0.5, 0.5], ["Ni", "2h", 0.5, 0.5, 0.1993], ["Ni", "2h", 0.5, 0.5, 0.3998], ["Ni", "4i", 0, 0.5, 0.0988], ["Ni", "4i", 0, 0.5, 0.2995], ["Zn", "2g", 0, 0, 0.2002], ["Zn", "2g", 0, 0, 0.3999]], "relaxed_in": "r²SCAN", "before_relaxation": {"source": "a calculated one from the Alexandria database", "space_group": "P4/mmm", "cell": {"a": 3.558, "c": 17.907}, "sites": [["Cr", "1a", 0, 0, 0], ["Ni", "1c", 0.5, 0.5, 0], ["Ni", "2e", 0, 0.5, 0.5], ["Ni", "2h", 0.5, 0.5, 0.1977], ["Ni", "2h", 0.5, 0.5, 0.3996], ["Ni", "4i", 0, 0.5, 0.0954], ["Ni", "4i", 0, 0.5, 0.2988], ["Zn", "2g", 0, 0, 0.1985], ["Zn", "2g", 0, 0, 0.3993]]}}, "values": {"formation_energy_eV_per_atom": -0.089, "energy_above_hull_meV_per_atom": 13, "cohesive_energy_eV_per_atom": 4.05, "band_gap_eV": 0.0, "states_at_fermi_level_per_eV_per_atom": 0.67, "unenhanced_sommerfeld_coefficient_mJ_per_K2_per_mol_of_atoms": 1.59, "density_g_per_cm3": 9.02, "volume_Å3_per_atom": 10.99, "magnetic_order": "ferrimagnetic", "kind_of_order_is_decided_in_this_method": true, "net_moment_μB_per_formula_unit": 3.97, "dimensions_of_bonding": 3, "is_polar": false, "nearest_neighbours_Å": {"Cr–Ni": 2.48, "Ni–Ni": 2.48, "Ni–Zn": 2.49}, "neighbours": {"Cr": "12 Ni (8 at 2.48 and 4 at 2.49 Å) [cuboctahedron]", "Ni1": "8 Ni at 2.48 Å and 4 Cr at 2.49 Å [cuboctahedron]", "Ni2, Ni3, Ni4 and Ni6": "8 Ni at 2.49 to 2.50 Å and 4 Zn at 2.49 to 2.50 Å [cuboctahedron]", "Ni5": "2 Cr at 2.48 Å, 8 Ni (2 at 2.48, 4 at 2.49 and 2 at 2.50 Å) and 2 Zn at 2.51 Å [cuboctahedron]", "Zn1 and Zn2": "12 Ni at 2.49 to 2.51 Å [cuboctahedron]"}, "shortest_distances_of_other_pairs_Å": {"Cr–Cr": 3.53, "Zn–Zn": 3.53, "Cr–Zn": 3.54}, "lowest_mixture_of_other_formulas": [{"formula": "Ni", "share_of_atoms": 0.55}, {"formula": "NiZn", "space_group": "P4/mmm", "share_of_atoms": 0.4, "formation_energy_eV_per_atom": -0.254, "structure_is_from": "the Materials Project"}, {"formula": "Cr", "share_of_atoms": 0.05}], "energy_above_that_mixture_meV_per_atom": 13}, "notes_on_the_results": {"notes": ["The relaxed crystal is itself among the listed phases, one from Alexandria."]}, "run_times": {"relaxation_and_ground_state": ["The learned potential PET-OMat, first guess at the structure, which DFT may not use (20 atoms): 9 s on 4 vCPUs (Intel Xeon).", "r²SCAN single point, 2 runs (20 atoms): 32 s (256 k-points, light settings) and 39 s (50 k-points, spin-polarised) on 4 vCPUs (Intel Xeon).", "r²SCAN single point, 16 runs (spin-polarised): from 12 s (20 atoms, 256 k-points, light settings) to 12 min (80 atoms, 112 k-points) on 16 vCPUs, summing to 27 min.", "r²SCAN relaxation, 4 runs (spin-polarised): from 22 s (20 atoms, 256 k-points, 4 steps) to 3.7 min (80 atoms, 56 k-points, 5 steps) on 16 vCPUs, summing to 5.9 min.", "r²SCAN single point with band energies (20 atoms, 1,014 k-points, bands at 130 k-points, spin-polarised): 52 s on 16 vCPUs (AMD EPYC).", "Together these used 9.2 vCPU-hours."]}}